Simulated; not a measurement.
{"material": "amorphous Hf₀.₅Sc₀.₅O₁.₅N₀.₁₇ on 4H-SiC", "family": "amorphous insulators on GaN and silicon carbide", "design": {"channel": "4H-SiC", "host": "Sc", "guest": "Hf", "share": 0.5, "nitrogen": 0.1}, "what": "one periodic stack of amorphous Hf₀.₅Sc₀.₅O₁.₅N₀.₁₇ and 4H-SiC(0001), with two interfaces", "formula": "Hf18Sc18C120H24N8O63Si120", "method": "Quenched from the melt with the learned potential PET-MAD, and partly relaxed in r²SCAN with the channel's inner planes held. The barriers use this stack's line-up, HSE06 edges for the channel, and dielectric-dependent PBE0 edges for the vibrating glass. The channel is two mirrored halves, whose backs are capped with hydrogen and face each other across a gap.", "check_against_measurements": {"summary": "Barriers for holes were compared with 18 photoemission values from three groups, mostly of simple oxides on GaN. A change of insulator within one group's values was 0.63 eV off, against 1.03 eV for predicting no change, but among the metal oxides alone it was hardly better than predicting no change. Barriers for electrons failed the same check (1.6 eV off, no better than no change), and oxynitrides, the interface's own dipole and the other properties are unchecked.", "properties": {"barrier for holes": {"bar": "missed, with an error in a change of 0.63 eV, where 0.5 was allowed and predicting no change gives 1.03", "least_change_taken_as_resolved": "0.65 eV"}}, "failed": {"barrier for electrons": "an error in a change of 1.63 eV, against a bar of 0.50 and 1.60 for predicting no change"}}, "known_limit": "Against 12 measured cases on GaN and SiC, ten of this method's conduction edges were within about 0.8 eV, as often high as low. MgO's was about 3 eV too low, and that of an oxide of Al and Ti 1.5 eV too high. So a change in the barrier for electrons between insulators was no better than predicting none.", "caveats": ["By our own rule, a cell is partly crystallised if its cations' strongest Bragg peak is over half a perfect crystal's. Glassy ones have 0.15 to 0.4 of it, and some lie between.", "The hybrid's gaps of these glasses can miss those of real films by about 2 eV either way. Silica's is 9.9 eV against a measured 8.9 (Afanas'ev and Stesmans, 2000), and MgO's barriers on GaN are 2.3 eV for holes and 0.1 for electrons, against a measured 1.2 and 2.8 (Supardan and colleagues, 2019)."], "against_photoemission": "This very pair wasn't compared. In the check's Al₂Hf₂O₇ on 4H-SiC, the insulator's conduction edge over the channel's valence edge is 0.24 eV below one group's measured value, and the barrier for holes is 1.01 eV above one group's measured value. In the check's HfO₂ on 4H-SiC, the insulator's conduction edge over the channel's valence edge is 0.23 eV above one group's measured value, and the barrier for holes is 0.57 eV above one group's measured value. Nitrogen moves the valence edge, and this design may miss by another amount.", "quench_ps": 13.8, "partly_crystallised": false, "strongest_bragg_peak_of_the_cations": 0.249, "barriers_ev": {"electrons": 0.757, "holes": 1.162}, "r2scan_gap_at_one_k_point_ev": 1.922, "largest_force_left_ev_angstrom": 0.113, "structure_from_learned_potential": {"lattice_angstrom": [[9.228, 5.328, 0.0], [-9.228, 5.328, 0.0], [0.0, 0.0, 43.739]], "sites_fractional": [["Si", 0.0021, 0.5008, 0.6284], ["Si", 0.1641, 0.8291, 0.6277], ["Si", 0.0008, 0.0064, 0.6259], ["Si", 0.1689, 0.3382, 0.6271], ["Si", 0.3377, 0.6691, 0.6252], ["Si", 0.3341, 0.1655, 0.6275], ["Si", 0.5026, 0.5, 0.6294], ["Si", 0.6714, 0.8361, 0.6255], ["Si", 0.5006, 0.9974, 0.6262], ["Si", 0.6638, 0.3295, 0.6279], ["Si", 0.8336, 0.6665, 0.6248], ["Si", 0.8358, 0.1685, 0.6274], ["C", 0.1675, 0.6663, 0.6122], ["C", 0.332, 0.9965, 0.6125], ["C", 0.1696, 0.1709, 0.6123], ["C", 0.3374, 0.5013, 0.6127], ["C", 0.5029, 0.8341, 0.6111], ["C", 0.5005, 0.3339, 0.6129], ["C", 0.667, 0.6655, 0.6123], ["C", 0.835, 0.0027, 0.6112], ["C", 0.6671, 0.1659, 0.6125], ["C", 0.8331, 0.4975, 0.6133], ["C", 0.0006, 0.8357, 0.6125], ["C", 0.0017, 0.3359, 0.6123], ["Si", 0.1668, 0.6666, 0.5693], ["Si", 0.333, 0.9992, 0.5694], ["Si", 0.1674, 0.168, 0.5693], ["Si", 0.334, 0.4997, 0.5694], ["Si", 0.5003, 0.8337, 0.5686], ["Si", 0.4998, 0.3335, 0.5698], ["Si", 0.6664, 0.6659, 0.5691], ["Si", 0.8337, 0.001, 0.5688], ["Si", 0.6666, 0.1666, 0.5694], ["Si", 0.833, 0.4993, 0.5694], ["Si", 0.9999, 0.8337, 0.5691], ["Si", 0.0003, 0.3339, 0.5695], ["C", 0.1667, 0.5, 0.5547], ["C", 0.3333, 0.8333, 0.5547], ["C", 0.1667, 1.0, 0.5547], ["C", 0.3333, 0.3333, 0.5547], ["C", 0.5, 0.6667, 0.5547], ["C", 0.5, 0.1667, 0.5547], ["C", 0.6667, 0.5, 0.5547], ["C", 0.8333, 0.8333, 0.5547], ["C", 0.6667, 1.0, 0.5547], ["C", 0.8333, 0.3333, 0.5547], ["C", 0.0, 0.6667, 0.5547], ["C", 0.0, 0.1667, 0.5547], ["Si", 0.1667, 0.5, 0.5114], ["Si", 0.3333, 0.8333, 0.5114], ["Si", 0.1667, 1.0, 0.5114], ["Si", 0.3333, 0.3333, 0.5114], ["Si", 0.5, 0.6667, 0.5114], ["Si", 0.5, 0.1667, 0.5114], ["Si", 0.6667, 0.5, 0.5114], ["Si", 0.8333, 0.8333, 0.5114], ["Si", 0.6667, 1.0, 0.5114], ["Si", 0.8333, 0.3333, 0.5114], ["Si", 0.0, 0.6667, 0.5114], ["Si", 0.0, 0.1667, 0.5114], ["C", 0.1667, 0.6667, 0.497], ["C", 0.3333, 0.0, 0.497], ["C", 0.1667, 0.1667, 0.497], ["C", 0.3333, 0.5, 0.497], ["C", 0.5, 0.8333, 0.497], ["C", 0.5, 0.3333, 0.497], ["C", 0.6667, 0.6667, 0.497], ["C", 0.8333, 0.0, 0.497], ["C", 0.6667, 0.1667, 0.497], ["C", 0.8333, 0.5, 0.497], ["C", 0.0, 0.8333, 0.497], ["C", 0.0, 0.3333, 0.497], ["Si", 0.1667, 0.6667, 0.4538], ["Si", 0.3333, 0.0, 0.4538], ["Si", 0.1667, 0.1667, 0.4538], ["Si", 0.3333, 0.5, 0.4538], ["Si", 0.5, 0.8333, 0.4538], ["Si", 0.5, 0.3333, 0.4538], ["Si", 0.6667, 0.6667, 0.4538], ["Si", 0.8333, 0.0, 0.4538], ["Si", 0.6667, 0.1667, 0.4538], ["Si", 0.8333, 0.5, 0.4538], ["Si", 0.0, 0.8333, 0.4538], ["Si", 0.0, 0.3333, 0.4538], ["C", 1.0, 0.5, 0.4396], ["C", 0.1667, 0.8333, 0.4396], ["C", 0.0, 0.0, 0.4396], ["C", 0.1667, 0.3333, 0.4396], ["C", 0.3333, 0.6667, 0.4396], ["C", 0.3333, 0.1667, 0.4396], ["C", 0.5, 0.5, 0.4396], ["C", 0.6667, 0.8333, 0.4396], ["C", 0.5, 1.0, 0.4396], ["C", 0.6667, 0.3333, 0.4396], ["C", 0.8333, 0.6667, 0.4396], ["C", 0.8333, 0.1667, 0.4396], ["Si", 1.0, 0.5, 0.3963], ["Si", 0.1667, 0.8333, 0.3963], ["Si", 0.0, 0.0, 0.3963], ["Si", 0.1667, 0.3333, 0.3963], ["Si", 0.3333, 0.6667, 0.3963], ["Si", 0.3333, 0.1667, 0.3963], ["Si", 0.5, 0.5, 0.3963], ["Si", 0.6667, 0.8333, 0.3963], ["Si", 0.5, 1.0, 0.3963], ["Si", 0.6667, 0.3333, 0.3963], ["Si", 0.8333, 0.6667, 0.3963], ["Si", 0.8333, 0.1667, 0.3963], ["C", 0.1667, 0.6667, 0.3819], ["C", 0.3333, 0.0, 0.3819], ["C", 0.1667, 0.1667, 0.3819], ["C", 0.3333, 0.5, 0.3819], ["C", 0.5, 0.8333, 0.3819], ["C", 0.5, 0.3333, 0.3819], ["C", 0.6667, 0.6667, 0.3819], ["C", 0.8333, 0.0, 0.3819], ["C", 0.6667, 0.1667, 0.3819], ["C", 0.8333, 0.5, 0.3819], ["C", 0.0, 0.8333, 0.3819], ["C", 0.0, 0.3333, 0.3819], ["H", 0.1667, 0.6667, 0.3574], ["H", 0.3333, 0.0, 0.3574], ["H", 0.1667, 0.1667, 0.3574], ["H", 0.3333, 0.5, 0.3574], ["H", 0.5, 0.8333, 0.3574], ["H", 0.5, 0.3333, 0.3574], ["H", 0.6667, 0.6667, 0.3574], ["H", 0.8333, 0.0, 0.3574], ["H", 0.6667, 0.1667, 0.3574], ["H", 0.8333, 0.5, 0.3574], ["H", 0.0, 0.8333, 0.3574], ["H", 0.0, 0.3333, 0.3574], ["Si", 0.9935, 0.4976, 0.9978], ["Si", 0.1642, 0.8339, 0.0001], ["Si", 0.0017, 0.0037, 0.9999], ["Si", 0.1661, 0.3351, 0.999], ["Si", 0.33, 0.663, 0.0004], ["Si", 0.3301, 0.1642, 0.9995], ["Si", 0.4938, 0.4943, 0.9973], ["Si", 0.6636, 0.8325, 0.0081], ["Si", 0.4919, 0.9961, 0.9971], ["Si", 0.664, 0.3329, 0.0018], ["Si", 0.8357, 0.6729, 0.9987], ["Si", 0.8333, 0.1693, 0.9982], ["C", 0.1633, 0.6651, 0.0134], ["C", 0.331, 0.9986, 0.0144], ["C", 0.1652, 0.1678, 0.0143], ["C", 0.3329, 0.4995, 0.0143], ["C", 0.4968, 0.8328, 0.0141], ["C", 0.4965, 0.3326, 0.0145], ["C", 0.6639, 0.6643, 0.0132], ["C", 0.8323, 0.0012, 0.0133], ["C", 0.6636, 0.1623, 0.0131], ["C", 0.8314, 0.5038, 0.014], ["C", 0.9991, 0.8363, 0.0144], ["C", 0.9976, 0.3332, 0.0138], ["Si", 0.1655, 0.6656, 0.057], ["Si", 0.3333, 0.0002, 0.0573], ["Si", 0.1669, 0.167, 0.0573], ["Si", 0.3329, 0.4992, 0.0572], ["Si", 0.4988, 0.8335, 0.0582], ["Si", 0.4988, 0.3332, 0.0574], ["Si", 0.666, 0.6649, 0.0578], ["Si", 0.8342, 0.0014, 0.058], ["Si", 0.666, 0.1657, 0.0569], ["Si", 0.8337, 0.5012, 0.0572], ["Si", 0.0005, 0.8339, 0.0575], ["Si", 0.9995, 0.3338, 0.0569], ["C", 0.1667, 0.5, 0.0718], ["C", 0.3333, 0.8333, 0.0718], ["C", 0.1667, 1.0, 0.0718], ["C", 0.3333, 0.3333, 0.0718], ["C", 0.5, 0.6667, 0.0718], ["C", 0.5, 0.1667, 0.0718], ["C", 0.6667, 0.5, 0.0718], ["C", 0.8333, 0.8333, 0.0718], ["C", 0.6667, 1.0, 0.0718], ["C", 0.8333, 0.3333, 0.0718], ["C", 0.0, 0.6667, 0.0718], ["C", 0.0, 0.1667, 0.0718], ["Si", 0.1667, 0.5, 0.1151], ["Si", 0.3333, 0.8333, 0.1151], ["Si", 0.1667, 1.0, 0.1151], ["Si", 0.3333, 0.3333, 0.1151], ["Si", 0.5, 0.6667, 0.1151], ["Si", 0.5, 0.1667, 0.1151], ["Si", 0.6667, 0.5, 0.1151], ["Si", 0.8333, 0.8333, 0.1151], ["Si", 0.6667, 1.0, 0.1151], ["Si", 0.8333, 0.3333, 0.1151], ["Si", 0.0, 0.6667, 0.1151], ["Si", 0.0, 0.1667, 0.1151], ["C", 0.1667, 0.6667, 0.1296], ["C", 0.3333, 0.0, 0.1296], ["C", 0.1667, 0.1667, 0.1296], ["C", 0.3333, 0.5, 0.1296], ["C", 0.5, 0.8333, 0.1296], ["C", 0.5, 0.3333, 0.1296], ["C", 0.6667, 0.6667, 0.1296], ["C", 0.8333, 0.0, 0.1296], ["C", 0.6667, 0.1667, 0.1296], ["C", 0.8333, 0.5, 0.1296], ["C", 0.0, 0.8333, 0.1296], ["C", 0.0, 0.3333, 0.1296], ["Si", 0.1667, 0.6667, 0.1727], ["Si", 0.3333, 0.0, 0.1727], ["Si", 0.1667, 0.1667, 0.1727], ["Si", 0.3333, 0.5, 0.1727], ["Si", 0.5, 0.8333, 0.1727], ["Si", 0.5, 0.3333, 0.1727], ["Si", 0.6667, 0.6667, 0.1727], ["Si", 0.8333, 0.0, 0.1727], ["Si", 0.6667, 0.1667, 0.1727], ["Si", 0.8333, 0.5, 0.1727], ["Si", 0.0, 0.8333, 0.1727], ["Si", 0.0, 0.3333, 0.1727], ["C", 1.0, 0.5, 0.187], ["C", 0.1667, 0.8333, 0.187], ["C", 0.0, 0.0, 0.187], ["C", 0.1667, 0.3333, 0.187], ["C", 0.3333, 0.6667, 0.187], ["C", 0.3333, 0.1667, 0.187], ["C", 0.5, 0.5, 0.187], ["C", 0.6667, 0.8333, 0.187], ["C", 0.5, 1.0, 0.187], ["C", 0.6667, 0.3333, 0.187], ["C", 0.8333, 0.6667, 0.187], ["C", 0.8333, 0.1667, 0.187], ["Si", 1.0, 0.5, 0.2303], ["Si", 0.1667, 0.8333, 0.2303], ["Si", 0.0, 0.0, 0.2303], ["Si", 0.1667, 0.3333, 0.2303], ["Si", 0.3333, 0.6667, 0.2303], ["Si", 0.3333, 0.1667, 0.2303], ["Si", 0.5, 0.5, 0.2303], ["Si", 0.6667, 0.8333, 0.2303], ["Si", 0.5, 1.0, 0.2303], ["Si", 0.6667, 0.3333, 0.2303], ["Si", 0.8333, 0.6667, 0.2303], ["Si", 0.8333, 0.1667, 0.2303], ["C", 0.1667, 0.6667, 0.2447], ["C", 0.3333, 0.0, 0.2447], ["C", 0.1667, 0.1667, 0.2447], ["C", 0.3333, 0.5, 0.2447], ["C", 0.5, 0.8333, 0.2447], ["C", 0.5, 0.3333, 0.2447], ["C", 0.6667, 0.6667, 0.2447], ["C", 0.8333, 0.0, 0.2447], ["C", 0.6667, 0.1667, 0.2447], ["C", 0.8333, 0.5, 0.2447], ["C", 0.0, 0.8333, 0.2447], ["C", 0.0, 0.3333, 0.2447], ["H", 0.1667, 0.6667, 0.2691], ["H", 0.3333, 0.0, 0.2691], ["H", 0.1667, 0.1667, 0.2691], ["H", 0.3333, 0.5, 0.2691], ["H", 0.5, 0.8333, 0.2691], ["H", 0.5, 0.3333, 0.2691], ["H", 0.6667, 0.6667, 0.2691], ["H", 0.8333, 0.0, 0.2691], ["H", 0.6667, 0.1667, 0.2691], ["H", 0.8333, 0.5, 0.2691], ["H", 0.0, 0.8333, 0.2691], ["H", 0.0, 0.3333, 0.2691], ["O", 0.4604, 0.4965, 0.7532], ["O", 0.1534, 0.8329, 0.9626], ["O", 0.9112, 0.7828, 0.8361], ["O", 0.4548, 0.2749, 0.8384], ["Hf", 0.5002, 0.6988, 0.7564], ["Hf", 0.4776, 0.0759, 0.8801], ["O", 0.8433, 0.7042, 0.9615], ["Hf", 0.0865, 0.2494, 0.8071], ["Sc", 0.3047, 0.8405, 0.7411], ["O", 0.5884, 0.1019, 0.842], ["O", 0.7056, 0.861, 0.8479], ["Hf", 0.4917, 0.1531, 0.6906], ["O", 0.5116, 0.6528, 0.9065], ["O", 0.0908, 0.6246, 0.7262], ["O", 0.4024, 0.217, 0.8945], ["O", 0.8488, 0.1712, 0.6638], ["O", 0.9303, 0.8565, 0.7785], ["O", 0.2725, 0.3601, 0.8313], ["Sc", 0.6761, 0.374, 0.7593], ["O", 0.6514, 0.3136, 0.665], ["Sc", 0.2501, 0.639, 0.8055], ["N", 0.4936, 0.4916, 0.958], ["O", 0.012, 0.5796, 0.8643], ["Sc", 0.509, 0.6988, 0.8628], ["O", 0.2874, 0.988, 0.778], ["O", 0.2104, 0.6015, 0.91], ["O", 0.6735, 0.8384, 0.662], ["N", 0.2157, 0.3528, 0.8966], ["O", 0.5683, 0.5509, 0.851], ["Sc", 0.6712, 0.6346, 0.9298], ["O", 0.8433, 0.7836, 0.9042], ["Hf", 0.0213, 0.8749, 0.9306], ["O", 0.3627, 0.6853, 0.7201], ["O", 0.6976, 0.88, 0.7713], ["Hf", 0.8991, 0.5865, 0.8235], ["N", 0.0117, 0.5165, 0.6674], ["O", 0.76, 0.5262, 0.7226], ["O", 0.3807, 0.7849, 0.7761], ["O", 0.9685, 0.484, 0.9612], ["O", 0.9819, 0.3043, 0.841], ["Hf", 0.1818, 0.5292, 0.6924], ["Sc", 0.9957, 0.1782, 0.6926], ["Sc", 0.7367, 0.7711, 0.8082], ["O", 0.5125, 0.5068, 0.6666], ["N", 0.0642, 0.0542, 0.901], ["Sc", 0.986, 0.4007, 0.7555], ["O", 0.6705, 0.4695, 0.9123], ["O", 0.294, 0.6481, 0.8503], ["O", 0.056, 0.0728, 0.8379], ["O", 0.7799, 0.2815, 0.7363], ["O", 0.1405, 0.816, 0.6648], ["O", 0.1651, 0.1383, 0.7851], ["Hf", 0.4444, 0.1155, 0.8108], ["O", 0.4951, 0.6504, 0.8041], ["O", 0.8664, 0.4402, 0.7887], ["Sc", 0.6076, 0.4043, 0.8706], ["O", 0.5307, 0.9686, 0.7263], ["Sc", 0.8975, 0.9176, 0.8683], ["Hf", 0.0351, 0.1971, 0.9306], ["O", 0.4693, 0.2821, 0.7817], ["Sc", 0.7863, 0.2506, 0.821], ["Hf", 0.3243, 0.5094, 0.932], ["O", 0.9415, 0.2959, 0.9058], ["Hf", 0.2297, 0.1994, 0.8705], ["Sc", 0.5665, 0.5079, 0.7104], ["Hf", 0.092, 0.443, 0.8782], ["Sc", 0.1464, 0.9854, 0.6886], ["O", 0.335, 0.6663, 0.963], ["O", 0.0008, 0.0146, 0.962], ["Hf", 0.2019, 0.7753, 0.8639], ["O", 0.4643, 0.9643, 0.9608], ["N", 0.2796, 0.9874, 0.8449], ["Hf", 0.8709, 0.8913, 0.737], ["O", 0.6234, 0.1575, 0.7853], ["O", 0.5028, 0.9891, 0.6641], ["O", 0.661, 0.3234, 0.9648], ["O", 0.6286, 0.205, 0.9083], ["O", 0.5006, 0.2911, 0.724], ["N", 0.3343, 0.1485, 0.6658], ["O", 0.3317, 0.1605, 0.9626], ["Sc", 0.2923, 0.1545, 0.7492], ["O", 0.3043, 0.0056, 0.7186], ["Sc", 0.2985, 0.804, 0.9344], ["Sc", 0.4977, 0.2954, 0.9374], ["O", 0.7568, 0.3965, 0.8448], ["Hf", 0.475, 0.4467, 0.8085], ["Sc", 0.5309, 0.8333, 0.6894], ["O", 0.0816, 0.3595, 0.7204], ["Sc", 0.8106, 0.3237, 0.9355], ["O", 0.149, 0.8311, 0.9045], ["O", 0.0092, 0.026, 0.6629], ["O", 0.9562, 0.8084, 0.708], ["O", 0.1536, 0.4463, 0.7846], ["O", 0.4041, 0.8729, 0.8907], ["O", 0.7027, 0.5626, 0.7981], ["Hf", 0.7102, 0.0799, 0.7531], ["O", 0.8304, 0.0453, 0.722], ["O", 0.8464, 0.1724, 0.9602], ["N", 0.1733, 0.3417, 0.9603], ["O", 0.3481, 0.676, 0.6627], ["Hf", 0.1082, 0.9296, 0.8088], ["N", 0.1154, 0.7274, 0.8127], ["O", 0.1676, 0.3548, 0.6648], ["Hf", 0.9415, 0.621, 0.6973], ["O", 0.6486, 0.7356, 0.7211], ["O", 0.8951, 0.1953, 0.7831], ["O", 0.0925, 0.081, 0.7236]]}, "structure_after_r2scan": {"lattice_angstrom": [[9.228, 5.328, 0.0], [-9.228, 5.328, 0.0], [0.0, 0.0, 43.739]], "sites_fractional": [["Si", 0.0066, 0.5003, 0.6293], ["Si", 0.1658, 0.8272, 0.6274], ["Si", 0.0018, 0.0067, 0.626], ["Si", 0.1702, 0.3367, 0.6267], ["Si", 0.3392, 0.6683, 0.625], ["Si", 0.3352, 0.164, 0.6281], ["Si", 0.5025, 0.4977, 0.6289], ["Si", 0.6727, 0.8365, 0.6256], ["Si", 0.5018, 0.9961, 0.6258], ["Si", 0.6627, 0.3275, 0.6284], ["Si", 0.8344, 0.6675, 0.6187], ["Si", 0.8369, 0.1678, 0.6276], ["C", 0.1689, 0.6651, 0.6123], ["C", 0.3328, 0.9956, 0.6126], ["C", 0.1708, 0.1696, 0.6125], ["C", 0.3382, 0.5006, 0.6125], ["C", 0.5043, 0.8333, 0.6111], ["C", 0.5011, 0.3326, 0.613], ["C", 0.6668, 0.6653, 0.612], ["C", 0.836, 0.0021, 0.6113], ["C", 0.6684, 0.1661, 0.6127], ["C", 0.8349, 0.4981, 0.6148], ["C", 0.002, 0.8359, 0.6124], ["C", 0.0023, 0.335, 0.6125], ["Si", 0.1674, 0.6662, 0.5693], ["Si", 0.3333, 0.9989, 0.5695], ["Si", 0.1677, 0.168, 0.5694], ["Si", 0.334, 0.4992, 0.5694], ["Si", 0.5007, 0.8338, 0.5686], ["Si", 0.4993, 0.3325, 0.5698], ["Si", 0.6657, 0.6661, 0.5683], ["Si", 0.8339, 0.0012, 0.5689], ["Si", 0.6665, 0.1663, 0.5696], ["Si", 0.8333, 0.4987, 0.569], ["Si", 0.0008, 0.8346, 0.5683], ["Si", 0.0008, 0.3339, 0.5696], ["C", 0.1667, 0.5, 0.5547], ["C", 0.3333, 0.8333, 0.5547], ["C", 0.1667, 1.0, 0.5547], ["C", 0.3333, 0.3333, 0.5547], ["C", 0.5, 0.6667, 0.5547], ["C", 0.5, 0.1667, 0.5547], ["C", 0.6667, 0.5, 0.5547], ["C", 0.8333, 0.8333, 0.5547], ["C", 0.6667, 1.0, 0.5547], ["C", 0.8333, 0.3333, 0.5547], ["C", 0.0, 0.6667, 0.5547], ["C", 0.0, 0.1667, 0.5547], ["Si", 0.1667, 0.5, 0.5114], ["Si", 0.3333, 0.8333, 0.5114], ["Si", 0.1667, 1.0, 0.5114], ["Si", 0.3333, 0.3333, 0.5114], ["Si", 0.5, 0.6667, 0.5114], ["Si", 0.5, 0.1667, 0.5114], ["Si", 0.6667, 0.5, 0.5114], ["Si", 0.8333, 0.8333, 0.5114], ["Si", 0.6667, 1.0, 0.5114], ["Si", 0.8333, 0.3333, 0.5114], ["Si", 0.0, 0.6667, 0.5114], ["Si", 0.0, 0.1667, 0.5114], ["C", 0.1667, 0.6667, 0.497], ["C", 0.3333, 0.0, 0.497], ["C", 0.1667, 0.1667, 0.497], ["C", 0.3333, 0.5, 0.497], ["C", 0.5, 0.8333, 0.497], ["C", 0.5, 0.3333, 0.497], ["C", 0.6667, 0.6667, 0.497], ["C", 0.8333, 0.0, 0.497], ["C", 0.6667, 0.1667, 0.497], ["C", 0.8333, 0.5, 0.497], ["C", 0.0, 0.8333, 0.497], ["C", 0.0, 0.3333, 0.497], ["Si", 0.1667, 0.6667, 0.4538], ["Si", 0.3333, 0.0, 0.4538], ["Si", 0.1667, 0.1667, 0.4538], ["Si", 0.3333, 0.5, 0.4538], ["Si", 0.5, 0.8333, 0.4538], ["Si", 0.5, 0.3333, 0.4538], ["Si", 0.6667, 0.6667, 0.4538], ["Si", 0.8333, 0.0, 0.4538], ["Si", 0.6667, 0.1667, 0.4538], ["Si", 0.8333, 0.5, 0.4538], ["Si", 0.0, 0.8333, 0.4538], ["Si", 0.0, 0.3333, 0.4538], ["C", 1.0, 0.5, 0.4396], ["C", 0.1667, 0.8333, 0.4396], ["C", 0.0, 0.0, 0.4396], ["C", 0.1667, 0.3333, 0.4396], ["C", 0.3333, 0.6667, 0.4396], ["C", 0.3333, 0.1667, 0.4396], ["C", 0.5, 0.5, 0.4396], ["C", 0.6667, 0.8333, 0.4396], ["C", 0.5, 1.0, 0.4396], ["C", 0.6667, 0.3333, 0.4396], ["C", 0.8333, 0.6667, 0.4396], ["C", 0.8333, 0.1667, 0.4396], ["Si", 1.0, 0.5, 0.3963], ["Si", 0.1667, 0.8333, 0.3963], ["Si", 0.0, 0.0, 0.3963], ["Si", 0.1667, 0.3333, 0.3963], ["Si", 0.3333, 0.6667, 0.3963], ["Si", 0.3333, 0.1667, 0.3963], ["Si", 0.5, 0.5, 0.3963], ["Si", 0.6667, 0.8333, 0.3963], ["Si", 0.5, 1.0, 0.3963], ["Si", 0.6667, 0.3333, 0.3963], ["Si", 0.8333, 0.6667, 0.3963], ["Si", 0.8333, 0.1667, 0.3963], ["C", 0.1667, 0.6667, 0.3819], ["C", 0.3333, 0.0, 0.3819], ["C", 0.1667, 0.1667, 0.3819], ["C", 0.3333, 0.5, 0.3819], ["C", 0.5, 0.8333, 0.3819], ["C", 0.5, 0.3333, 0.3819], ["C", 0.6667, 0.6667, 0.3819], ["C", 0.8333, 0.0, 0.3819], ["C", 0.6667, 0.1667, 0.3819], ["C", 0.8333, 0.5, 0.3819], ["C", 0.0, 0.8333, 0.3819], ["C", 0.0, 0.3333, 0.3819], ["H", 0.1667, 0.6667, 0.3574], ["H", 0.3333, 0.0, 0.3574], ["H", 0.1667, 0.1667, 0.3574], ["H", 0.3333, 0.5, 0.3574], ["H", 0.5, 0.8333, 0.3574], ["H", 0.5, 0.3333, 0.3574], ["H", 0.6667, 0.6667, 0.3574], ["H", 0.8333, 0.0, 0.3574], ["H", 0.6667, 0.1667, 0.3574], ["H", 0.8333, 0.5, 0.3574], ["H", 0.0, 0.8333, 0.3574], ["H", 0.0, 0.3333, 0.3574], ["Si", 0.9924, 0.497, 0.998], ["Si", 0.1643, 0.8337, 0.0004], ["Si", 0.0014, 0.0031, 0.0002], ["Si", 0.1656, 0.3352, 0.9994], ["Si", 0.3295, 0.6632, 0.0007], ["Si", 0.3288, 0.1634, 0.0001], ["Si", 0.4936, 0.4944, 0.9978], ["Si", 0.6634, 0.8325, 0.0079], ["Si", 0.4927, 0.9966, 0.9975], ["Si", 0.6619, 0.3298, 0.0017], ["Si", 0.8355, 0.673, 0.9992], ["Si", 0.8329, 0.1689, 0.9985], ["C", 0.1625, 0.6646, 0.0135], ["C", 0.331, 0.9983, 0.0146], ["C", 0.1645, 0.1677, 0.0147], ["C", 0.3326, 0.4999, 0.0146], ["C", 0.4965, 0.8326, 0.0143], ["C", 0.4963, 0.3318, 0.0146], ["C", 0.6636, 0.6645, 0.0134], ["C", 0.832, 0.0009, 0.0136], ["C", 0.6638, 0.1619, 0.0136], ["C", 0.8295, 0.5022, 0.0138], ["C", 0.9994, 0.8361, 0.0146], ["C", 0.9972, 0.3333, 0.014], ["Si", 0.1652, 0.6653, 0.057], ["Si", 0.3333, 0.0001, 0.0573], ["Si", 0.1667, 0.1668, 0.0574], ["Si", 0.3328, 0.4992, 0.0573], ["Si", 0.4989, 0.8334, 0.0582], ["Si", 0.4987, 0.333, 0.0574], ["Si", 0.6657, 0.6651, 0.0579], ["Si", 0.8339, 0.0011, 0.0581], ["Si", 0.666, 0.1655, 0.057], ["Si", 0.8332, 0.5008, 0.057], ["Si", 0.0007, 0.834, 0.0575], ["Si", 0.9994, 0.3338, 0.0569], ["C", 0.1667, 0.5, 0.0718], ["C", 0.3333, 0.8333, 0.0718], ["C", 0.1667, 1.0, 0.0718], ["C", 0.3333, 0.3333, 0.0718], ["C", 0.5, 0.6667, 0.0718], ["C", 0.5, 0.1667, 0.0718], ["C", 0.6667, 0.5, 0.0718], ["C", 0.8333, 0.8333, 0.0718], ["C", 0.6667, 1.0, 0.0718], ["C", 0.8333, 0.3333, 0.0718], ["C", 0.0, 0.6667, 0.0718], ["C", 0.0, 0.1667, 0.0718], ["Si", 0.1667, 0.5, 0.1151], ["Si", 0.3333, 0.8333, 0.1151], ["Si", 0.1667, 1.0, 0.1151], ["Si", 0.3333, 0.3333, 0.1151], ["Si", 0.5, 0.6667, 0.1151], ["Si", 0.5, 0.1667, 0.1151], ["Si", 0.6667, 0.5, 0.1151], ["Si", 0.8333, 0.8333, 0.1151], ["Si", 0.6667, 1.0, 0.1151], ["Si", 0.8333, 0.3333, 0.1151], ["Si", 0.0, 0.6667, 0.1151], ["Si", 0.0, 0.1667, 0.1151], ["C", 0.1667, 0.6667, 0.1296], ["C", 0.3333, 0.0, 0.1296], ["C", 0.1667, 0.1667, 0.1296], ["C", 0.3333, 0.5, 0.1296], ["C", 0.5, 0.8333, 0.1296], ["C", 0.5, 0.3333, 0.1296], ["C", 0.6667, 0.6667, 0.1296], ["C", 0.8333, 0.0, 0.1296], ["C", 0.6667, 0.1667, 0.1296], ["C", 0.8333, 0.5, 0.1296], ["C", 0.0, 0.8333, 0.1296], ["C", 0.0, 0.3333, 0.1296], ["Si", 0.1667, 0.6667, 0.1727], ["Si", 0.3333, 0.0, 0.1727], ["Si", 0.1667, 0.1667, 0.1727], ["Si", 0.3333, 0.5, 0.1727], ["Si", 0.5, 0.8333, 0.1727], ["Si", 0.5, 0.3333, 0.1727], ["Si", 0.6667, 0.6667, 0.1727], ["Si", 0.8333, 0.0, 0.1727], ["Si", 0.6667, 0.1667, 0.1727], ["Si", 0.8333, 0.5, 0.1727], ["Si", 0.0, 0.8333, 0.1727], ["Si", 0.0, 0.3333, 0.1727], ["C", 1.0, 0.5, 0.187], ["C", 0.1667, 0.8333, 0.187], ["C", 0.0, 0.0, 0.187], ["C", 0.1667, 0.3333, 0.187], ["C", 0.3333, 0.6667, 0.187], ["C", 0.3333, 0.1667, 0.187], ["C", 0.5, 0.5, 0.187], ["C", 0.6667, 0.8333, 0.187], ["C", 0.5, 1.0, 0.187], ["C", 0.6667, 0.3333, 0.187], ["C", 0.8333, 0.6667, 0.187], ["C", 0.8333, 0.1667, 0.187], ["Si", 1.0, 0.5, 0.2303], ["Si", 0.1667, 0.8333, 0.2303], ["Si", 0.0, 0.0, 0.2303], ["Si", 0.1667, 0.3333, 0.2303], ["Si", 0.3333, 0.6667, 0.2303], ["Si", 0.3333, 0.1667, 0.2303], ["Si", 0.5, 0.5, 0.2303], ["Si", 0.6667, 0.8333, 0.2303], ["Si", 0.5, 1.0, 0.2303], ["Si", 0.6667, 0.3333, 0.2303], ["Si", 0.8333, 0.6667, 0.2303], ["Si", 0.8333, 0.1667, 0.2303], ["C", 0.1667, 0.6667, 0.2447], ["C", 0.3333, 0.0, 0.2447], ["C", 0.1667, 0.1667, 0.2447], ["C", 0.3333, 0.5, 0.2447], ["C", 0.5, 0.8333, 0.2447], ["C", 0.5, 0.3333, 0.2447], ["C", 0.6667, 0.6667, 0.2447], ["C", 0.8333, 0.0, 0.2447], ["C", 0.6667, 0.1667, 0.2447], ["C", 0.8333, 0.5, 0.2447], ["C", 0.0, 0.8333, 0.2447], ["C", 0.0, 0.3333, 0.2447], ["H", 0.1667, 0.6667, 0.2691], ["H", 0.3333, 0.0, 0.2691], ["H", 0.1667, 0.1667, 0.2691], ["H", 0.3333, 0.5, 0.2691], ["H", 0.5, 0.8333, 0.2691], ["H", 0.5, 0.3333, 0.2691], ["H", 0.6667, 0.6667, 0.2691], ["H", 0.8333, 0.0, 0.2691], ["H", 0.6667, 0.1667, 0.2691], ["H", 0.8333, 0.5, 0.2691], ["H", 0.0, 0.8333, 0.2691], ["H", 0.0, 0.3333, 0.2691], ["O", 0.4468, 0.4753, 0.7442], ["O", 0.1556, 0.8331, 0.9629], ["O", 0.9236, 0.7758, 0.8354], ["O", 0.4969, 0.265, 0.8419], ["Hf", 0.5045, 0.676, 0.7548], ["Hf", 0.4838, 0.0812, 0.8773], ["O", 0.8436, 0.7072, 0.9623], ["Hf", 0.1005, 0.242, 0.8081], ["Sc", 0.3182, 0.8379, 0.7422], ["O", 0.5983, 0.084, 0.8403], ["O", 0.712, 0.8452, 0.8468], ["Hf", 0.4948, 0.1436, 0.6905], ["O", 0.516, 0.6561, 0.9078], ["O", 0.1042, 0.62, 0.7283], ["O", 0.3967, 0.2045, 0.8972], ["O", 0.8487, 0.1687, 0.6642], ["O", 0.9401, 0.8463, 0.7778], ["O", 0.2883, 0.34, 0.8336], ["Sc", 0.6887, 0.3624, 0.7592], ["O", 0.6506, 0.3127, 0.6656], ["Sc", 0.2668, 0.6342, 0.806], ["N", 0.4939, 0.4918, 0.9586], ["O", 0.0249, 0.5803, 0.8644], ["Sc", 0.52, 0.687, 0.8634], ["O", 0.2994, 0.9812, 0.7776], ["O", 0.217, 0.6052, 0.9095], ["O", 0.6765, 0.8339, 0.6621], ["N", 0.2179, 0.3495, 0.8981], ["O", 0.5815, 0.5372, 0.8554], ["Sc", 0.6747, 0.637, 0.9306], ["O", 0.8472, 0.7749, 0.904], ["Hf", 0.0228, 0.872, 0.9308], ["O", 0.3726, 0.6832, 0.7198], ["O", 0.7046, 0.8685, 0.7707], ["Hf", 0.9169, 0.5818, 0.8223], ["N", 0.0188, 0.5116, 0.6686], ["O", 0.7715, 0.5155, 0.7236], ["O", 0.3975, 0.7759, 0.7759], ["O", 0.966, 0.4836, 0.9615], ["O", 0.9977, 0.2993, 0.8418], ["Hf", 0.1928, 0.5215, 0.6923], ["Sc", 0.9963, 0.1727, 0.6922], ["Sc", 0.7479, 0.7618, 0.8065], ["O", 0.5161, 0.5059, 0.6658], ["N", 0.0597, 0.0497, 0.9021], ["Sc", 0.0001, 0.3884, 0.7567], ["O", 0.6799, 0.47, 0.9161], ["O", 0.3136, 0.6505, 0.8508], ["O", 0.061, 0.0627, 0.8387], ["O", 0.7974, 0.2725, 0.7368], ["O", 0.1364, 0.8091, 0.6643], ["O", 0.1743, 0.128, 0.7855], ["Hf", 0.4579, 0.1071, 0.8099], ["O", 0.5049, 0.6246, 0.8026], ["O", 0.8816, 0.4324, 0.7884], ["Sc", 0.6475, 0.4016, 0.8739], ["O", 0.5386, 0.9692, 0.7258], ["Sc", 0.9023, 0.906, 0.8676], ["Hf", 0.034, 0.1954, 0.9319], ["O", 0.4768, 0.2783, 0.7837], ["Sc", 0.7991, 0.2406, 0.8211], ["Hf", 0.3253, 0.511, 0.9325], ["O", 0.9454, 0.2997, 0.9072], ["Hf", 0.2284, 0.1901, 0.8733], ["Sc", 0.5754, 0.4949, 0.7087], ["Hf", 0.0943, 0.4384, 0.879], ["Sc", 0.1489, 0.9798, 0.6886], ["O", 0.3353, 0.668, 0.9633], ["O", 0.0002, 0.0135, 0.9624], ["Hf", 0.215, 0.7739, 0.8646], ["O", 0.4686, 0.9677, 0.9612], ["N", 0.2885, 0.9875, 0.845], ["Hf", 0.8782, 0.8828, 0.7366], ["O", 0.6367, 0.1558, 0.7843], ["O", 0.5053, 0.9849, 0.6637], ["O", 0.652, 0.3089, 0.9647], ["O", 0.6495, 0.2265, 0.9016], ["O", 0.5144, 0.2765, 0.7257], ["N", 0.3368, 0.1451, 0.6666], ["O", 0.3282, 0.1597, 0.9633], ["Sc", 0.3016, 0.1504, 0.7491], ["O", 0.3066, 0.9966, 0.7183], ["Sc", 0.303, 0.809, 0.9346], ["Sc", 0.4912, 0.2986, 0.9384], ["O", 0.7847, 0.393, 0.8447], ["Hf", 0.4951, 0.4326, 0.8147], ["Sc", 0.5338, 0.8307, 0.689], ["O", 0.0931, 0.3524, 0.7206], ["Sc", 0.8097, 0.3269, 0.9357], ["O", 0.1498, 0.8283, 0.9044], ["O", 0.0113, 0.0218, 0.6631], ["O", 0.9552, 0.797, 0.7066], ["O", 0.169, 0.437, 0.7862], ["O", 0.4107, 0.8838, 0.8921], ["O", 0.7162, 0.5533, 0.7993], ["Hf", 0.7191, 0.0691, 0.7531], ["O", 0.8338, 0.0341, 0.7212], ["O", 0.8449, 0.1719, 0.9606], ["N", 0.1733, 0.3437, 0.9608], ["O", 0.3507, 0.6746, 0.6626], ["Hf", 0.1182, 0.9256, 0.8088], ["N", 0.1338, 0.7242, 0.813], ["O", 0.1711, 0.3506, 0.6645], ["Hf", 0.9579, 0.6149, 0.7004], ["O", 0.6596, 0.7213, 0.7216], ["O", 0.9067, 0.183, 0.7842], ["O", 0.0954, 0.0705, 0.7244]]}, "definitions": "The barrier for holes is the channel's valence edge less the insulator's, and that for electrons is the insulator's conduction edge less the channel's. By our own rule, the glass's valence edge passes over one filled level for every 20 anions, which in oxides usually puts it 0.2 to 0.7 eV under the highest, and with nitrogen can put it further. Its conduction edge passes over up to as many empty levels that are spread over fewer than ten atoms.", "run_times": ["r²SCAN and HSE06 on the channel's crystal (8 atoms): 8 s on 16 vCPUs (Intel Xeon).", "melt, quench and vibrations of the glass with PET-MAD, 6 runs (101 atoms): 1,598 to 2,360 s each on 4 vCPUs (AMD EPYC).", "r²SCAN relaxation of the glass in the DFT code, 6 runs (101 atoms): 128 to 354 s each on 16 vCPUs (AMD EPYC, Intel Xeon).", "levels of the glass in the DFT code, once with HSE06 and twice with dielectric-dependent PBE0, 6 runs (101 atoms): 364 to 923 s each on 16 vCPUs (AMD EPYC, Intel Xeon).", "melt and quench of the insulator on the channel with PET-MAD, 10 runs (275 atoms): 713 to 1,452 s each on 16 vCPUs (AMD EPYC, Intel Xeon).", "r²SCAN relaxation of the stack in the DFT code, 10 runs (371 atoms): 245 to 715 s each on 16 vCPUs (Intel Xeon)."]}